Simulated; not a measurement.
{"formula": "BiInTe2", "space_group": "R3m", "property": "point defect", "of": {"defect": "interstitial In"}, "method": {"name": "r²SCAN+rVV10 supercell at one k-point, searched from several starting structures in PBEsol, corrected for its size, and set against HSE06's band edges", "program": "VASP 6.6.1, with our DFT code for the band edges and the permittivity, and pydefect 0.10.1 for the correction", "known_error": "This sort of defect wasn't checked systematically, but donors' levels deeper than 0.1 eV were 0.4 eV from measured ones on average, and anion vacancies' 0.6 eV; formation energies were 0.5 eV off for Schottky and Frenkel pairs, nearly all in halides, and a like calculation of neutral oxygen vacancies was 0.8 eV off; those tests had no host whose gap r²SCAN closes."}, "caution": "Some of these results are doubtful; see the notes after them.", "values": {"host_band_gap_eV": 0.15, "stable_charges": [1, -1], "further_charges_may_be_stable": true, "transition_levels": [{"charges": "+1/-1", "above_valence_band_eV": 0.08, "below_conduction_band_eV": 0.06}], "formation_energy_with_fermi_level_at_valence_band_top_eV": {"+1": 0.54, "-1": 0.71}, "formation_energy_with_fermi_level_in_mid_gap_eV": 0.62, "growth_for_these_energies": {"favours_the_defect": "most", "chemical_potentials_from_elements_at_0_K_eV": {"In": -0.46}, "in_equilibrium_with": ["the phases into which the crystal would decompose, in its place", "solid Bi₂Te₃ from the Materials Project", "solid InTe (structure by analogy)", "solid BiInTe from OQMD"]}}, "structure": {"cell": {"a": 4.412, "c": 24.324}, "sites": [["Bi", "3a", 0, 0, 0], ["In", "3a", 0, 0, 0.1724], ["Te", "3a", 0, 0, 0.4075], ["Te", "3a", 0, 0, 0.5879]], "relaxed_in": "r²SCAN+rVV10", "starting_structure": "a calculated one from the Alexandria database"}, "ground_state": {"method": "r²SCAN+rVV10", "program": "our DFT code", "energy_above_hull_meV_per_atom": 90, "magnetic_order": "none"}, "notes_on_the_results": {"notes": ["The perfect crystal gains by a distortion that a defect or a carrier set off in another calculation, so it is probably unstable at 0 K, and these numbers are for the undistorted form.", "Charges from +1 to −1 were calculated, in a supercell of 48 atoms whose images lie 12.3 Å apart. There, at one mean-value k-point, away from Γ, VASP relaxed seven defect structures with PBEsol, and then, with r²SCAN+rVV10, the best at each charge that the defect held. A relaxation stops, often at its first step in the second functional, once it is predicted to gain under 4 meV more in the first or 8 meV in the second, and that gain is counted. One that runs out of steps may have up to 50 meV left. The size correction (after Kumagai and Oba) uses a static permittivity of 74 to 154 by axis, from our DFT code's perturbation theory with r²SCAN. That functional gives this crystal next to no gap, so the permittivity is a rough one, from a coarse k-mesh that avoids the points of high symmetry.", "Aligned by the mean electrostatic potential, HSE06's valence-band top lies 0.08 eV below r²SCAN+rVV10's, and its conduction-band bottom 0.10 eV above r²SCAN+rVV10's, whose bands overlap by 0.03 eV with the supercell's settings. Since its bands meet or nearly do, r²SCAN+rVV10's edges needn't be the same states as HSE06's, so whatever rests on them is rough. Spin–orbit coupling is left out, and may narrow that gap by up to about 1 eV. Unless it is said below, a deep level stays put while those edges move, so its depth changes by that edge's shift.", "The level (+1/−1) takes more than one electron at once, but there the charge 0 lies 0.06 eV higher by a hydrogen-like estimate, so near that a negative U isn't shown.", "At a charge of +1, it has 4 Te at 3.04 to 3.46 Å and 3 In at 3.08 to 3.20 Å, and one In atom has moved 1.6 Å away from it. At a charge of −1, it has 2 Te at 2.99 Å and 3 In at 3.01 to 3.17 Å, and 2 In atoms have moved 0.9 to 1.1 Å away from it.", "These energies put the crystal 90 meV per atom above its competing phases of other formulas, so it is taken as level with them, which narrows the chemical potentials' range or fixes them. From its element at 0 K, whatever else that would form, it costs 0.46 eV less.", "No growth is in equilibrium with so unstable a crystal. Its own atoms' chemical potentials are on average 0.09 eV higher than those that are used, and one element's may be many times that, which would shift the formation energies, but not the levels.", "The level (+1/−1) lies so near the valence-band top that the charge +1 may not be stable. The level (+1/−1) lies so near the conduction-band bottom that the charge −1 may not be stable. Only its likeliest places were calculated, so a lower one may have been missed. Only the nearest neighbours are listed, so longer bonds may be left out.", "The remaining notes are on the crystal's structure and ground state.", "Another structure of this formula, one built by analogy with a form of TlBiTe₂, in space group R-3m, lies 45 meV per atom below the crystal.", "The ground state's bands, in r²SCAN+rVV10, touch or overlap only slightly, and that functional can close a real gap."]}, "run_times": {"this_property": ["Our DFT code, r²SCAN single point, 2 runs (4 atoms): 5 s (75 k-points) and 28 s (1,728 k-points) on 4 vCPUs (AMD EPYC).", "Our DFT code, r²SCAN single point with band energies, 3 runs (4 atoms): from 10 s (392 k-points, bands at 11 k-points) to 20 s (392 k-points, bands at 181 k-points) on 4 vCPUs, summing to 42 s.", "Our DFT code, r²SCAN single point with band energies (4 atoms, 392 k-points, bands at 612 k-points): 17 s on 16 vCPUs (AMD EPYC).", "Our DFT code, HSE06 single point with band energies, 3 runs (4 atoms, 108 k-points): from 23 s (bands at 3 k-points) to 55 s (bands at 6 k-points) on 16 vCPUs (Intel Xeon), summing to 1.9 min.", "Our DFT code, r²SCAN DFPT permittivity and Born charges with their ground state (4 atoms, 64 k-points): 2.5 min on 4 vCPUs (Intel Xeon).", "Our DFT code, r²SCAN DFPT Γ-point phonons with their ground state (4 atoms, 64 k-points): 5.5 min on 4 vCPUs (Intel Xeon).", "pydefect, finite-size charge corrections, 7 runs: 2 to 4 s each on 4 vCPUs (Intel Xeon), summing to 17 s.", "Its runs, timed or not, include those on the perfect crystal, and any on an element, but not those behind its hull of competing phases."]}}